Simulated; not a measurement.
{"series": "on amorphous SiO₂ with 4.1 OH per nm²: first VOL₃ binds at O–H and loses L as HL; and in this step the grafted group loses L as HL to another O–H", "what_changes": "the ligand L", "about": "These values are gathered from the members' own records, and the series may have further members that aren't given here. A pair of members is compared in the methods that have both. The methods disagree on it if two put it in opposite orders, each by more than any stated margin, and it's otherwise too close to tell if one is within that margin. Signs are counted likewise. A percentage is null where the mean size is within the margin. Agreement between methods doesn't show that they're right.", "quantities": [{"quantity": "the barrier from the lowest earlier minimum on the surface to the saddle, in eV", "methods_and_checks": ["Plane-wave PAW DFT on slabs in the DFT code, with no zero-point terms. A learned potential proposed the structures, r²SCAN+rVV10 converged them, and any other method is a single point on those. This sort of step missed our check against measurements. Against 4 measured apparent activation energies, of silanes with silica's OH and of water with Al–CH₃, with zero-point terms added, r²SCAN+rVV10 was off by 0.27 eV on average (31% of their mean size), and too low in 2. On the same structures the error was 0.26 eV (30%) in HSE06-D3(BJ), 0.28 eV (33%) in rev-vdW-DF2, 0.48 eV (56%) in RPBE. Of 5 differences over 0.3 eV between those cases, r²SCAN+rVV10 had the right sign in 3, and was off by 0.45 eV (55%) on average. One reference was measured in supercritical CO₂, and one is our slope through two measured rates. No barrier of a metal precursor, or on a nitride, was checked. As a rough test of energies, one molecule's ligand exchanges in r²SCAN+rVV10 released this share of a whole cycle's measured heat, which includes the film's condensation: 72% for Al₂O₃. RPBE has no dispersion term, so can put a state that dispersion binds, as it does a large adsorbed molecule, far too high. The methods' agreement is therefore also counted without it. A value “on a cluster” is a hybrid's on the slab, corrected to the named method on a cluster that is cut from it, and so isn't independent of that hybrid's."], "members": [{"member": "Cl", "note": "Its first exchange was kept to paired silanols, and so may be at another site than that exchange's own record has. It lies at whichever site of one amorphous patch its own search chose, so a difference from another member can be that of their sites.", "r²SCAN+rVV10": 0.66, "HSE06-D3(BJ)": 0.74, "rev-vdW-DF2": 0.66, "RPBE": 0.91, "ωB97M-V": 0.83}, {"member": "OiPr", "note": "Its first exchange was kept to paired silanols, and so may be at another site than that exchange's own record has. It lies at whichever site of one amorphous patch its own search chose, so a difference from another member can be that of their sites.", "r²SCAN+rVV10": 0.66, "HSE06-D3(BJ)": 0.86, "rev-vdW-DF2": 0.72, "RPBE": 0.95, "ωB97M-V": 0.87}], "agreement": {"margin": 0.03, "all methods but RPBE": {"on_each_member's_sign": {"agree": 2, "disagree": 0}, "on_each_pair's_order": {"agree": 0, "disagree": 0, "too_close_to_tell": 1}}, "all methods": {"on_each_member's_sign": {"agree": 2, "disagree": 0}, "on_each_pair's_order": {"agree": 0, "disagree": 0, "too_close_to_tell": 1}}, "HSE06-D3(BJ) against r²SCAN+rVV10": {"on_each_member's_sign": {"agree": 2, "disagree": 0}, "on_each_pair's_order": {"agree": 0, "disagree": 0, "too_close_to_tell": 1}, "mean_difference": 0.14, "mean_absolute_difference_as_percent_of_the_mean_size": 21.2, "mean_absolute_difference_in_changes_between_members_as_percent_of_their_mean_size": null}, "rev-vdW-DF2 against r²SCAN+rVV10": {"on_each_member's_sign": {"agree": 2, "disagree": 0}, "on_each_pair's_order": {"agree": 0, "disagree": 0, "too_close_to_tell": 1}, "mean_difference": 0.03, "mean_absolute_difference_as_percent_of_the_mean_size": 4.5, "mean_absolute_difference_in_changes_between_members_as_percent_of_their_mean_size": null}, "ωB97M-V against r²SCAN+rVV10": {"on_each_member's_sign": {"agree": 2, "disagree": 0}, "on_each_pair's_order": {"agree": 0, "disagree": 0, "too_close_to_tell": 1}, "mean_difference": 0.19, "mean_absolute_difference_as_percent_of_the_mean_size": 28.8, "mean_absolute_difference_in_changes_between_members_as_percent_of_their_mean_size": null}, "RPBE against r²SCAN+rVV10": {"on_each_member's_sign": {"agree": 2, "disagree": 0}, "on_each_pair's_order": {"agree": 0, "disagree": 0, "too_close_to_tell": 1}, "mean_difference": 0.27, "mean_absolute_difference_as_percent_of_the_mean_size": 40.9, "mean_absolute_difference_in_changes_between_members_as_percent_of_their_mean_size": null}}}, {"quantity": "the largest rise on the whole way from the reactants to the products, any desorption included, in eV", "methods_and_checks": ["Plane-wave PAW DFT on slabs in the DFT code, with no zero-point terms. A learned potential proposed the structures, r²SCAN+rVV10 converged them, and any other method is a single point on those. This sort of step missed our check against measurements. Against 4 measured apparent activation energies, of silanes with silica's OH and of water with Al–CH₃, with zero-point terms added, r²SCAN+rVV10 was off by 0.27 eV on average (31% of their mean size), and too low in 2. On the same structures the error was 0.26 eV (30%) in HSE06-D3(BJ), 0.28 eV (33%) in rev-vdW-DF2, 0.48 eV (56%) in RPBE. Of 5 differences over 0.3 eV between those cases, r²SCAN+rVV10 had the right sign in 3, and was off by 0.45 eV (55%) on average. One reference was measured in supercritical CO₂, and one is our slope through two measured rates. No barrier of a metal precursor, or on a nitride, was checked. As a rough test of energies, one molecule's ligand exchanges in r²SCAN+rVV10 released this share of a whole cycle's measured heat, which includes the film's condensation: 72% for Al₂O₃. RPBE has no dispersion term, so can put a state that dispersion binds, as it does a large adsorbed molecule, far too high. The methods' agreement is therefore also counted without it. A value “on a cluster” is a hybrid's on the slab, corrected to the named method on a cluster that is cut from it, and so isn't independent of that hybrid's."], "members": [{"member": "Cl", "note": "Its first exchange was kept to paired silanols, and so may be at another site than that exchange's own record has. It lies at whichever site of one amorphous patch its own search chose, so a difference from another member can be that of their sites.", "r²SCAN+rVV10": 0.73, "HSE06-D3(BJ)": 0.75, "rev-vdW-DF2": 0.66, "RPBE": 0.91, "ωB97M-V": 0.83}, {"member": "OiPr", "note": "Its first exchange was kept to paired silanols, and so may be at another site than that exchange's own record has. It lies at whichever site of one amorphous patch its own search chose, so a difference from another member can be that of their sites.", "r²SCAN+rVV10": 1.17, "HSE06-D3(BJ)": 1.23, "rev-vdW-DF2": 1.16, "RPBE": 0.95, "ωB97M-V": 1.14}], "agreement": {"margin": 0.03, "all methods but RPBE": {"on_each_member's_sign": {"agree": 2, "disagree": 0}, "on_each_pair's_order": {"agree": 1, "disagree": 0}}, "all methods": {"on_each_member's_sign": {"agree": 2, "disagree": 0}, "on_each_pair's_order": {"agree": 1, "disagree": 0}}, "HSE06-D3(BJ) against r²SCAN+rVV10": {"on_each_member's_sign": {"agree": 2, "disagree": 0}, "on_each_pair's_order": {"agree": 1, "disagree": 0}, "mean_difference": 0.04, "mean_absolute_difference_as_percent_of_the_mean_size": 4.2, "mean_absolute_difference_in_changes_between_members_as_percent_of_their_mean_size": 9.1}, "rev-vdW-DF2 against r²SCAN+rVV10": {"on_each_member's_sign": {"agree": 2, "disagree": 0}, "on_each_pair's_order": {"agree": 1, "disagree": 0}, "mean_difference": -0.04, "mean_absolute_difference_as_percent_of_the_mean_size": 4.2, "mean_absolute_difference_in_changes_between_members_as_percent_of_their_mean_size": 13.6}, "ωB97M-V against r²SCAN+rVV10": {"on_each_member's_sign": {"agree": 2, "disagree": 0}, "on_each_pair's_order": {"agree": 1, "disagree": 0}, "mean_difference": 0.035, "mean_absolute_difference_as_percent_of_the_mean_size": 6.8, "mean_absolute_difference_in_changes_between_members_as_percent_of_their_mean_size": 29.5}, "RPBE against r²SCAN+rVV10": {"on_each_member's_sign": {"agree": 2, "disagree": 0}, "on_each_pair's_order": {"agree": 1, "disagree": 0}, "mean_difference": -0.02, "mean_absolute_difference_as_percent_of_the_mean_size": 21.1, "mean_absolute_difference_in_changes_between_members_as_percent_of_their_mean_size": 90.9}}}, {"quantity": "the reaction energy, in eV", "methods_and_checks": ["Plane-wave PAW DFT on slabs in the DFT code, with no zero-point terms. A learned potential proposed the structures, r²SCAN+rVV10 converged them, and any other method is a single point on those. This sort of step missed our check against measurements. Against 4 measured apparent activation energies, of silanes with silica's OH and of water with Al–CH₃, with zero-point terms added, r²SCAN+rVV10 was off by 0.27 eV on average (31% of their mean size), and too low in 2. On the same structures the error was 0.26 eV (30%) in HSE06-D3(BJ), 0.28 eV (33%) in rev-vdW-DF2, 0.48 eV (56%) in RPBE. Of 5 differences over 0.3 eV between those cases, r²SCAN+rVV10 had the right sign in 3, and was off by 0.45 eV (55%) on average. One reference was measured in supercritical CO₂, and one is our slope through two measured rates. No barrier of a metal precursor, or on a nitride, was checked. As a rough test of energies, one molecule's ligand exchanges in r²SCAN+rVV10 released this share of a whole cycle's measured heat, which includes the film's condensation: 72% for Al₂O₃. RPBE has no dispersion term, so can put a state that dispersion binds, as it does a large adsorbed molecule, far too high. The methods' agreement is therefore also counted without it. A value “on a cluster” is a hybrid's on the slab, corrected to the named method on a cluster that is cut from it, and so isn't independent of that hybrid's."], "members": [{"member": "Cl", "note": "Its first exchange was kept to paired silanols, and so may be at another site than that exchange's own record has. It lies at whichever site of one amorphous patch its own search chose, so a difference from another member can be that of their sites.", "r²SCAN+rVV10": 0.64, "HSE06-D3(BJ)": 0.7, "rev-vdW-DF2": 0.63, "RPBE": 0.43, "ωB97M-V": 0.57}, {"member": "OiPr", "note": "Its first exchange was kept to paired silanols, and so may be at another site than that exchange's own record has. It lies at whichever site of one amorphous patch its own search chose, so a difference from another member can be that of their sites.", "r²SCAN+rVV10": 1.17, "HSE06-D3(BJ)": 1.23, "rev-vdW-DF2": 1.16, "RPBE": 0.44, "ωB97M-V": 1.14}], "agreement": {"margin": 0.03, "all methods but RPBE": {"on_each_member's_sign": {"agree": 2, "disagree": 0}, "on_each_pair's_order": {"agree": 1, "disagree": 0}}, "all methods": {"on_each_member's_sign": {"agree": 2, "disagree": 0}, "on_each_pair's_order": {"agree": 0, "disagree": 0, "too_close_to_tell": 1}}, "HSE06-D3(BJ) against r²SCAN+rVV10": {"on_each_member's_sign": {"agree": 2, "disagree": 0}, "on_each_pair's_order": {"agree": 1, "disagree": 0}, "mean_difference": 0.06, "mean_absolute_difference_as_percent_of_the_mean_size": 6.6, "mean_absolute_difference_in_changes_between_members_as_percent_of_their_mean_size": 0.0}, "rev-vdW-DF2 against r²SCAN+rVV10": {"on_each_member's_sign": {"agree": 2, "disagree": 0}, "on_each_pair's_order": {"agree": 1, "disagree": 0}, "mean_difference": -0.01, "mean_absolute_difference_as_percent_of_the_mean_size": 1.1, "mean_absolute_difference_in_changes_between_members_as_percent_of_their_mean_size": 0.0}, "ωB97M-V against r²SCAN+rVV10": {"on_each_member's_sign": {"agree": 2, "disagree": 0}, "on_each_pair's_order": {"agree": 1, "disagree": 0}, "mean_difference": -0.05, "mean_absolute_difference_as_percent_of_the_mean_size": 5.5, "mean_absolute_difference_in_changes_between_members_as_percent_of_their_mean_size": 7.5}, "RPBE against r²SCAN+rVV10": {"on_each_member's_sign": {"agree": 2, "disagree": 0}, "on_each_pair's_order": {"agree": 0, "disagree": 0, "too_close_to_tell": 1}, "mean_difference": -0.47, "mean_absolute_difference_as_percent_of_the_mean_size": 51.9, "mean_absolute_difference_in_changes_between_members_as_percent_of_their_mean_size": 98.1}}}]}